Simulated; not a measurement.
{"formula": "Ca2ZnBi2", "space_group": "Cmc2_1", "property": "Seebeck coefficient against doping and temperature", "of": {"carriers": "holes"}, "method": {"name": "Boltzmann equation at a constant relaxation time, on HSE06's bands with spin–orbit coupling, as our own script fitted them to its levels and r²SCAN's", "program": "The DFT code and BoltzTraP2 26.3.1", "known_error": "In our tests on five undoped semimetals at 300 K, it had the wrong sign in two, and missed the measured coefficients by 8 to 79 μV/K, while it gave another, Fe₂VAl, a false gap of about 1 eV. In later tests with the DFT code on ScAs and WSi₂, whose bands overlap by over 1 eV, it had the right signs, and missed their small coefficients by up to 7 μV/K. Our only test on a doped crystal whose bands overlap by over 0.1 eV in r²SCAN was Cu₃SbSe₄, which is really a semiconductor, and there it missed measured coefficients by up to 370 μV/K. Our checks add no k-points between the lines that a note describes, so a value can occasionally be off by several times what they show, above all where many bands cross near an edge, as in a supercell."}, "notes": ["Each mass is that of one parabolic band with as many holes and the same conductivity or Seebeck coefficient. Those are of the holes alone, and count the undoped crystal's own among them.", "The values without an axis are for grains of all orientations side by side.", "While one sign of carrier conducts, the coefficient depends on how the relaxation time changes with energy, and not on its length. The second set of values has scattering in proportion to the density of states, which in doped crystals missed measurements by more, nearly always falling short, and sometimes had the wrong sign. Among undoped semimetals it had the measured sign in CoSi, NbP, NbAs, TaAs and ScAs, but on r²SCAN's bands not in Fe₂VAl.", "Doping only moves the Fermi level in the static crystal's bands, which is crude at 10²¹ per cm³. Phonon drag and polarons are left out, and whether the crystal can be so doped or so heated isn't calculated.", "The remaining notes are on the crystal's structure and ground state.", "Without spin–orbit coupling, the gap in r²SCAN+rVV10 of a compound of Pb, Bi or Po can be far wider than the real one, as it is in PbTe and Bi₂Te₃.", "With spin–orbit coupling a gap in r²SCAN+rVV10 is usually too narrow, so it needn't be nearer the real one than the gap without."], "caution": "Some of these results are doubtful; see the notes after them.", "structure": {"cell": {"a": 4.629, "b": 17.256, "c": 7.296}, "sites": [["Ca", "4a", 0, 0.0162, 0], ["Ca", "4a", 0, 0.2028, 0.3004], ["Zn", "4a", 0, 0.4094, 0.1629], ["Bi", "4a", 0, 0.1697, 0.7613], ["Bi", "4a", 0, 0.429, 0.7758]], "relaxed_in": "r²SCAN+rVV10", "starting_structure": "a calculated one, made by putting other elements into a structure from the Materials Project or the Crystallography Open Database and relaxing it with the learned potential PET-OMat"}, "values": {"net_doping_per_cm3": [1e+18, 1e+19, 1e+20, 1e+21], "seebeck_coefficient_microvolt_per_K": {"300 K": [-18, -7, 44, null], "600 K": [-21, -9, 67, null], "900 K": [-23, -13, 66, null]}, "seebeck_coefficient_with_scattering_by_density_of_states_microvolt_per_K": {"300 K": [-6, 6, 22, null], "600 K": [-2, 5, 35, null], "900 K": [0, 4, 32, null]}, "seebeck_coefficient_by_axis_microvolt_per_K": {"a": {"300 K": [-64, -55, 46, null], "600 K": [-86, -76, 49, null], "900 K": [-96, -88, 19, null]}, "b": {"300 K": [23, 33, 48, null], "600 K": [55, 62, 83, null], "900 K": [74, 80, 102, null]}, "c": {"300 K": [29, 34, 40, null], "600 K": [44, 51, 72, null], "900 K": [50, 57, 89, null]}}, "conductivity_over_relaxation_time_1e18_per_ohm_m_s": {"300 K": [4.5, 4.4, 7.9, null], "600 K": [6.1, 6.0, 8.5, null], "900 K": [8.2, 8.2, 9.7, null]}, "conductivity_over_relaxation_time_by_axis_1e18_per_ohm_m_s": {"a": {"300 K": [6.7, 6.0, 7.7, null], "600 K": [9.4, 8.9, 8.8, null], "900 K": [13, 13, 11, null]}, "b": {"300 K": [2.9, 3.1, 7.4, null], "600 K": [3.9, 4.0, 7.6, null], "900 K": [5.1, 5.3, 8.3, null]}, "c": {"300 K": [4.0, 4.2, 8.8, null], "600 K": [5.0, 5.2, 9.0, null], "900 K": [6.4, 6.6, 9.6, null]}}, "undoped_seebeck_coefficient_microvolt_per_K": {"300 K": -19, "600 K": -22, "900 K": -24}, "undoped_seebeck_coefficient_with_scattering_by_density_of_states_microvolt_per_K": {"300 K": -7, "600 K": -3, "900 K": 0}, "undoped_seebeck_coefficient_by_axis_microvolt_per_K": {"a": {"300 K": -64, "600 K": -87, "900 K": -97}, "b": {"300 K": 22, "600 K": 54, "900 K": 74}, "c": {"300 K": 29, "600 K": 43, "900 K": 50}}, "undoped_conductivity_over_relaxation_time_1e18_per_ohm_m_s": {"300 K": 4.5, "600 K": 6.1, "900 K": 8.2}, "undoped_conductivity_over_relaxation_time_by_axis_1e18_per_ohm_m_s": {"a": {"300 K": 6.7, "600 K": 9.5, "900 K": 13}, "b": {"300 K": 2.9, "600 K": 3.9, "900 K": 5.1}, "c": {"300 K": 4.0, "600 K": 5.0, "900 K": 6.4}}, "undoped_carriers_of_each_sign_per_cm3": {"300 K": 2.3e+19, "600 K": 3.4e+19, "900 K": 5e+19}, "fermi_level_below_the_valence_band_top_eV": {"300 K": [0.12, 0.13, 0.26, null], "600 K": [0.12, 0.14, 0.25, null], "900 K": [0.13, 0.14, 0.24, null]}, "conductivity_mass_in_electron_masses": {"300 K": [0.28, 0.29, 0.36, null], "600 K": [0.31, 0.32, 0.37, null], "900 K": [0.35, 0.35, 0.39, null]}, "seebeck_mass_in_electron_masses": {"300 K": [0.25, 0.26, 0.34, null], "600 K": [0.29, 0.29, 0.35, null], "900 K": [0.33, 0.33, 0.37, null]}, "highest_power_factor_over_relaxation_time_1e10_W_per_m_K2_s": {"300 K": 1.7, "600 K": 6.0, "900 K": 12}, "doping_at_that_power_factor_per_cm3": {"300 K": 2e+20, "600 K": 3e+20, "900 K": 4e+20}, "seebeck_coefficient_at_that_power_factor_microvolt_per_K": {"300 K": 38, "600 K": 58, "900 K": 71}, "overlap_of_these_bands_eV": 0.18}, "ground_state": {"method": "r²SCAN+rVV10", "program": "dft", "energy_above_hull_meV_per_atom": 8, "magnetic_order": "none"}, "notes_on_the_results": {"notes": ["The bands are r²SCAN's, corrected by a fit to HSE06's own levels at 54 k-points. Near the edges the fit misses a point that is left out of it by about 4 meV, on average.", "The bands have an overlap of 0.18 eV, against an overlap of 0.18 eV in r²SCAN with spin–orbit coupling. A narrow gap or an overlap can change much with the method, and these results with it.", "Within 0.3 eV of their top, the valence bands have maxima at a point near k = (0.04, 0.15, 0) (2 valleys, in one spin–orbit branch). Here k is in the reciprocal axes of the conventional cell. Valleys with a barrier of under 15 meV between them count as one. Where the coupling parts the spins, a valley that is named for a point may lie beside it. Where two bands cross, the interpolation can make the crossing look like a valley.", "The sums count the calculated bands' states within 1.2 eV of the band edges, with BoltzTraP2's limit on the Fermi function's argument (fd._FD_XMAX) set to 60. For the second set, our script finds the mean squared velocity at each energy in bins of 0.005 meV, on up to eight randomly shifted k-meshes.", "BoltzTraP2 interpolated the bands from 1,191 k-points that symmetry leaves distinct, and misses further points near the edges by about 1 meV. The crystal's lattice planes lie up to 8.6 Å apart, so each k-point near a band edge was put on a line of 16 across the zone, at right angles to those planes. As a check, the sums were repeated with lines of half as many, and with a Fourier series that is smoother from one line to the next, and on a coarser mesh of the interpolated bands, each time with other random shifts. That changes the given tables of Seebeck coefficients and conductivities by 5% or less, with a coefficient's size taken as at least 86 μV/K and at most 500.", "The undoped crystal's own electrons and holes change the coefficient by 10 μV/K or more up to 10¹⁹ per cm³ at 300 K, up to 10²⁰ at 600 K and up to 10²⁰ at 900 K, and the second set's often at heavier doping and lower temperature too. Those values, of which some even have their sign reversed, hang on the overlap, and on giving electrons and holes the same relaxation time.", "The undoped values hang on the overlap, and the coefficient above all on the assumption that electrons and holes have the same relaxation time.", "A null Seebeck coefficient at one doping is where the Fermi level would lie over 0.5 eV beyond the overlap, which wasn't calculated.", "The highest power factor is sought among the dopings of 10¹⁷ to 10²¹ per cm³ that give the coefficient the carriers' own sign, and leave the Fermi level within 0.5 eV of the overlap. At 300, 600 and 900 K its coefficient is under 100 μV/K in size, so the carriers' own conduction of heat would leave a poor thermoelectric.", "The remaining notes are on the crystal's structure and ground state.", "Spin–orbit coupling takes the ground state's density of states at the Fermi level from 0.00 to 0.02 per eV per atom."]}, "run_times": {"this_property": ["r²SCAN single point, 2 runs (10 atoms): 12 s (36 k-points) and 30 s (160 k-points) on 4 vCPUs (AMD EPYC).", "r²SCAN single point with band energies (10 atoms, 120 k-points, bands at 83 k-points): 16 s on 16 vCPUs (AMD EPYC).", "r²SCAN single point with band energies, 3 runs (10 atoms, 120 k-points): from 25 s (bands at 12 k-points) to 46 s (bands at 16 k-points) on 4 vCPUs (AMD EPYC), summing to 1.9 min.", "r²SCAN+SOC single point with band energies, 9 runs (10 atoms, 80 k-points): from 23 s (bands at 12 k-points) to 64 s (bands at 84 k-points) on 16 vCPUs, summing to 7.3 min.", "Gaussian-process model of a hybrid's correction to the bands, 4 runs: 2 to 3 s each on 4 vCPUs (AMD EPYC), summing to 9 s.", "HSE06+SOC single point with band energies, 6 runs (10 atoms, 36 k-points, light settings): from 1.8 min (bands at 6 k-points) to 2.3 min (bands at 9 k-points) on 32 vCPUs (AMD EPYC), summing to 12 min.", "r²SCAN+SOC single point with band energies, 7 runs (10 atoms, 80 k-points): from 79 s (bands at 101 k-points) to 4.9 min (bands at 102 k-points) on 16 vCPUs (Intel Xeon), summing to 20 min.", "BoltzTraP2, band interpolation and Boltzmann transport, 4 runs (10 atoms, 12 bands): from 27 s to 78 s (both of those: 1,191 irreducible k-points) on 4 vCPUs (AMD EPYC), summing to 3.6 min.", "BoltzTraP2, band interpolation and search for valleys (10 atoms, 12 bands, 486 irreducible k-points): 17 s on 4 vCPUs (AMD EPYC).", "Together these used 14 vCPU-hours."]}}